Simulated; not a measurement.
{"formula": "CaIn3Bi2", "space_group": "C2/c", "property": "electric field gradients and quadrupole couplings", "method": {"name": "r²SCAN+rVV10", "program": "dft", "known_error": "In our tests on 74 crystals, 83 quadrupole couplings of various elements lay typically 10% from the measured ones, and within 25% four times in five, though small ones can be far off."}, "notes": ["The gradients are for atoms at rest. Vzz is the tensor's principal value of largest size. A coupling is the size of eQVzz/h, for the isotope's tabulated quadrupole moment Q (Stone, IAEA, INDC(NDS)-0833, 2021, and for Bi arXiv:2503.19488). A site's number counts its element's sites in the structure's order. The gradients are calculated with harder PAW data than usual, which can change the gradients at elements other than Bi by about a tenth.", "Spin–orbit coupling is left out, which can move the gradients at and beside In and Bi. In our tests it moved some heavy elements' by next to nothing, and Bi's in Bi₂Se₃ by over half.", "At Ca, In1 and In2, a coarser mesh of k-points may change the gradient by up to a quarter, or by 0.04 × 10²¹ V/m² where it is small."], "structure": {"cell": {"a": 12.053, "b": 6.645, "c": 9.349, "beta": 113.01}, "sites": [["Ca", "4e", 0, 0.2412, 0.25], ["In", "4e", 0, 0.7407, 0.25], ["In", "8f", 0.1542, 0.493, 0.0746], ["Bi", "8f", 0.1638, 0.0072, 0.5845]], "relaxed_in": "r²SCAN+rVV10", "starting_structure": "a calculated one from the Alexandria database"}, "values": {"sites": {"Ca": {"Vzz_1e21_V_per_m2": 1.43, "asymmetry": 0.11, "isotope": "43Ca", "quadrupole_coupling_size_MHz": 1.41, "highest_NQR_line_MHz": 0.302}, "In1": {"Vzz_1e21_V_per_m2": -12.6, "asymmetry": 0.34, "isotope": "115In", "quadrupole_coupling_size_MHz": 236, "highest_NQR_line_MHz": 39.0}, "In2": {"Vzz_1e21_V_per_m2": -5.66, "asymmetry": 0.55, "isotope": "115In", "quadrupole_coupling_size_MHz": 106, "highest_NQR_line_MHz": 17.2}, "Bi": {"Vzz_1e21_V_per_m2": -32.7, "asymmetry": 0.24, "Vzz_axis": "at 50° to its shortest bond (to In)", "isotope": "209Bi", "quadrupole_coupling_size_MHz": 334, "highest_NQR_line_MHz": 55.4}}}, "ground_state": {"method": "r²SCAN+rVV10", "program": "dft", "energy_above_hull_meV_per_atom": 66, "magnetic_order": "none"}, "notes_on_the_results": {"notes": ["By Löwdin's projections, Bi's p orbital along the axis of Vzz holds 1.21 electrons, and the two across it 1.06 each on average. These counts move charge from anions to cations, so they compare only between sites with like neighbours, and to about 0.03 electron. In our tests an imbalance of under 0.2 electron followed the gradient poorly."]}, "run_times": {"this_property": ["r²SCAN+rVV10 single point with electric field gradients, 2 runs (12 atoms, 800 eV cutoff): 52 s (288 k-points) and 69 s (540 k-points) on 16 vCPUs (AMD EPYC).", "r²SCAN+rVV10 single point (12 atoms, 240 k-points): 21 s on 16 vCPUs (AMD EPYC).", "Together these used 38 vCPU-minutes."]}}